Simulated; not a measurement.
{"formula": "C15H11Cl2NO2", "space_group": "P-1", "property": "band gap", "method": {"name": "HSE06, without phonons or spin–orbit coupling, but for the values that name the coupling", "program": "dft", "known_error": ""}, "notes": ["Coordinates of k are in the reciprocal axes of the conventional cell."], "values": {"band_gap_eV": 3.17, "gap_type": "indirect", "valence_top_at": "zone-boundary point k = (0, 0, 0.5)", "conduction_bottom_at": "zone-boundary point k = (0.5, 0, 0)", "least_direct_gap_eV": 3.4, "least_direct_gap_at": "zone-boundary point k = (0, 0, 0.5)", "band_gap_with_spin_orbit_eV": 3.17}, "structure": {"cell": {"a": 5.932, "b": 9.845, "c": 11.604, "alpha": 83.22, "beta": 77.62, "gamma": 81.85}, "sites": [["C", "2i", 0.0122, 0.1034, 0.2647], ["C", "2i", 0.0281, 0.5661, 0.3473], ["C", "2i", 0.0701, 0.2203, 0.1855], ["C", "2i", 0.0808, 0.1996, 0.7265], ["C", "2i", 0.0977, 0.6659, 0.8215], ["C", "2i", 0.1043, 0.8417, 0.3122], ["C", "2i", 0.1148, 0.338, 0.7109], ["C", "2i", 0.1825, 0.9798, 0.2748], ["C", "2i", 0.2066, 0.6082, 0.3904], ["C", "2i", 0.2086, 0.8932, 0.6623], ["C", "2i", 0.2475, 0.7448, 0.3709], ["C", "2i", 0.3165, 0.6651, 0.7491], ["C", "2i", 0.3692, 0.7775, 0.6685], ["C", "2i", 0.372, 0.3036, 0.0207], ["C", "2i", 0.3785, 0.7296, 0.0429], ["H", "2i", -0.0013, 0.5417, 0.6408], ["H", "2i", 0.0575, 0.578, 0.8836], ["H", "2i", 0.1918, 0.1255, 0.7726], ["H", "2i", 0.2515, 0.371, 0.746], ["H", "2i", 0.2535, 0.9809, 0.6002], ["H", "2i", 0.3153, 0.5333, 0.4373], ["H", "2i", 0.279, 0.6494, 0.0299], ["H", "2i", 0.3922, 0.7782, 0.3988], ["H", "2i", 0.3781, 0.7281, 0.137], ["H", "2i", 0.405, 0.1342, 0.1377], ["H", "2i", 0.4454, 0.5762, 0.7559], ["O", "2i", 0.2622, 0.4078, 0.9824], ["O", "2i", 0.3935, 0.987, 0.2494], ["N", "2i", 0.2922, 0.2162, 0.1151], ["Cl", "2i", 0.2321, 0.8924, 0.9981], ["Cl", "2i", 0.3599, 0.2273, 0.4259]], "relaxed_in": "r²SCAN+rVV10", "starting_structure": "a measured one from the Crystallography Open Database"}, "ground_state": {"method": "r²SCAN+rVV10", "program": "dft", "energy_above_hull_meV_per_atom": 260, "band_gap_eV": 2.43, "magnetic_order": "none"}, "notes_on_the_results": {"notes": ["Spin–orbit coupling doesn't change the gap in r²SCAN on this structure, and so is taken not to change HSE06's.", "The remaining notes are on the crystal's structure and ground state.", "Its volume ends 7% smaller than in the measured structure from which it began. The calculation leaves out thermal and zero-point expansion."]}, "run_times": {"this_property": ["HSE06 single point with band energies (62 atoms, 16 k-points, bands at 4 k-points): 46 s on 32 vCPUs (Intel Xeon).", "r²SCAN single point, 2 runs (62 atoms): 10 s (16 k-points) and 36 s (72 k-points) on 16 vCPUs (Intel Xeon).", "r²SCAN single point with band energies, 2 runs (62 atoms, 16 k-points): 23 s (bands at 45 k-points) and 60 s (bands at 87 k-points) on 16 vCPUs (Intel Xeon).", "r²SCAN+SOC single point with band energies (62 atoms, 16 k-points, with a search for the band edges over many further k-points): 41 s on 16 vCPUs (Intel Xeon).", "Together these used 70 vCPU-minutes.", "Of these, the runs added for a study of the band edges with spin–orbit coupling (methods run: r²SCAN, r²SCAN+SOC) used 45 vCPU-minutes.", "A calculation may also rest on runs that weren't added for it."]}}